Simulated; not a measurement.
{"material": "amorphous C₇₈H₁₆Si₆ at 2.163 g/cm³", "nominal_atomic_percent": {"C": 78.0, "H": 16.0, "Si": 6.0}, "how_its_cells_were_made": "Learned potentials (NEPs) cooled 6 melts of about 113 atoms (starting temperature 4000 K) at 35 to 140 K/ps, at the stated density. Of several coolings of each, the amorphous one of lowest energy was annealed by the learned potential PET-MAD. The amorphous ones were 6 from NEP89. VASP, in r²SCAN+rVV10 without spin, then relaxed each glass's atoms at 0 K. Springs hindered gas molecules from forming while it was hot. The density is an input. So fast a quench leaves far more dangling bonds than a real film has, and the composition may really crystallise or unmix.", "cell": "Number 1 of 6. One cell's values scatter about the glass's.", "atoms_in_the_cell": {"C": 88, "H": 18, "Si": 7}, "structure": {"method": "A learned potential's quench, last relaxed in r²SCAN+rVV10 by our DFT code.", "cubic_cell_side_angstrom": 9.92, "positions_angstrom": {"C": [[6.3, 1.52, 9.09], [3.75, 7.13, 1.28], [4.96, 8.41, 9.46], [9.81, 2.6, 9.32], [3.56, 0.69, 2.3], [6.05, 4.7, 8.6], [2.69, 8.26, 5.4], [9.26, 8.79, 2.99], [4.13, 8.46, 7.21], [0.53, 9.45, 0.3], [4.74, 4.25, 8.72], [2.35, 3.34, 2.06], [2.88, 7.21, 8.91], [7.02, 3.09, 4.51], [5.36, 6.52, 4.7], [6.66, 2.31, 5.65], [1.39, 7.36, 3.47], [0.55, 1.98, 8.2], [8.19, 4.95, 9.82], [2.14, 0.32, 2.13], [0.94, 6.9, 6.31], [8.5, 4.21, 2.08], [8.23, 6.76, 6.27], [0.34, 6.04, 7.22], [1.73, 9.69, 0.9], [3.76, 3.09, 2.24], [3.32, 4.99, 4.9], [4.73, 7.41, 2.34], [5.92, 9.15, 0.38], [6.01, 1.7, 7.75], [9.59, 6.24, 2.41], [6.99, 4.35, 9.61], [5.16, 8.68, 8.11], [1.71, 2.55, 7.71], [9.05, 9.69, 0.58], [9.75, 0.93, 7.41], [0.35, 3.4, 0.38], [8.33, 0.02, 9.36], [4.74, 9.32, 4.84], [3.88, 7.59, 9.86], [4.48, 4.47, 5.41], [8.66, 5.29, 3.01], [4.57, 6.5, 3.45], [0.16, 7.53, 2.94], [2.05, 2.39, 6.31], [2.64, 3.43, 8.3], [7.92, 5.48, 4.16], [4.45, 3.35, 6.4], [1.36, 0.47, 3.34], [6.81, 0.02, 9.27], [3.38, 5.8, 3.74], [1.36, 1.35, 5.59], [8.03, 6.74, 4.94], [4.1, 3.92, 0.06], [9.32, 4.51, 0.86], [6.5, 9.26, 7.87], [2.75, 3.64, 9.7], [6.52, 0.53, 7.03], [2.28, 6.27, 3.01], [7.06, 0.9, 5.83], [9.32, 0.3, 4.9], [2.38, 8.25, 4.08], [7.33, 2.49, 3.32], [1.73, 6.44, 9.3], [0.12, 0.86, 5.98], [4.68, 3.44, 1.24], [3.26, 1.83, 4.41], [1.8, 3.46, 0.78], [6.87, 4.56, 4.59], [3.5, 2.24, 5.86], [7.66, 3.12, 2.1], [3.98, 8.82, 5.82], [3.85, 3.83, 7.7], [8.92, 5.51, 6.81], [3.0, 7.71, 7.61], [7.84, 0.07, 4.87], [3.86, 1.92, 3.15], [1.47, 6.27, 0.73], [2.01, 1.14, 4.41], [5.69, 5.11, 4.99], [0.79, 5.81, 8.47], [8.38, 9.41, 1.86], [2.1, 7.58, 6.49], [0.09, 9.87, 3.7], [8.93, 9.92, 8.0], [5.83, 2.73, 6.7], [0.21, 5.74, 1.27], [2.53, 6.52, 1.63]], "H": [[0.67, 9.12, 9.2], [9.0, 4.78, 6.0], [4.76, 6.88, 5.53], [5.67, 9.82, 5.02], [3.85, 1.31, 6.33], [1.69, 3.17, 2.91], [8.36, 5.92, 9.38], [2.34, 4.69, 5.24], [7.29, 6.86, 1.32], [2.57, 9.54, 0.22], [6.17, 7.22, 4.63], [8.73, 2.61, 9.17], [1.67, 3.31, 5.85], [6.35, 5.2, 7.68], [8.36, 7.48, 8.76], [0.49, 7.0, 5.34], [0.23, 5.05, 8.97], [8.43, 5.0, 7.64]], "Si": [[6.42, 2.82, 0.66], [6.71, 8.13, 1.84], [8.09, 8.24, 7.52], [7.24, 0.67, 2.96], [3.96, 8.92, 3.26], [5.27, 0.58, 1.56], [7.72, 8.31, 4.03]]}}, "density": {"method": "It's an input.", "g_per_cm3": 2.16}, "pressure": {"method": "The static pressure at that density, in r²SCAN+rVV10 by our DFT code.", "known_error": "It was within 1.5 GPa of VASP's in 19 films. It depends on the quench, and isn't a prediction of a deposited film's stress.", "gpa": 3.9}, "thermal_conductivity": {"method": "Calculated by the harmonic theory of Allen and Feldman, in r²SCAN+rVV10 without spin, by our plane-wave PAW DFT code. That relaxed the cell's atoms again at its volume, to 0.003 eV/Å, and found its force constants by perturbation theory, at 500 eV and the k-point (¼, ¼, ¼). They were interpolated to 4×4×4 wavevectors. The long-ranged forces of the Born charges are left out in this cell, where the filled and empty levels at that k-point, which may be a defect's, lie within 0.5 eV, and the levels there are smeared by 0.05 eV. A mode's diffusivity sums its couplings to the others by the heat flux, and we gave that sum's delta function a Gaussian's standard deviation of 2.4 meV, which is four spacings of the lower half of the modes. The modes have Bose–Einstein statistics, and the structure is frozen at every temperature. Anharmonicity, the long free paths of sound waves, any electrons' heat and a film's interfaces are left out.", "known_error": "It failed its check, and can read far too low. For 17 films of silicon nitride, silicon and carbon at room temperature, it gave a median 0.7 of the measured value, and 0.4 to 1.0 for eight in ten. It told them apart no better than one constant does. Hydrogenated silicon came out at a third of the measured value, and a bulk diamond-like carbon at under a tenth. Three carbon films read 0.8 to 1.5 at room temperature, and 0.4 to 0.9 at 100 K.", "cautions": ["Some of these results are doubtful; see the notes after them."], "at_300_k_w_per_m_k": 1.3, "along_x_y_and_z_at_300_k_w_per_m_k": [1.36, 0.895, 1.65], "by_temperature_w_per_m_k": {"100 K": 0.405, "150 K": 0.683, "200 K": 0.929, "250 K": 1.13, "300 K": 1.3, "400 K": 1.55, "500 K": 1.7, "600 K": 1.81}, "notes_on_the_results": {"cautions": ["In this cell, halving or doubling the Gaussian changes the value at 100 K by 12%."]}}, "run_times": ["r²SCAN+rVV10 relaxation, perturbation theory and Allen–Feldman sums in our DFT code (113 atoms): 424 s on 16 vCPUs (AMD EPYC)."]}